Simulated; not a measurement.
{"formula": "Cu3O2F2", "space_group": "P2_1/c", "property": "orbital make-up of the electronic states", "method": {"name": "r²SCAN+U (U = 3 eV on Cu), with Löwdin's projections of the states", "program": "our DFT code", "known_error": "In our tests on eleven compounds of Cr to Ni, VASP's U, which acts on other orbitals than our DFT code's, gave the d states 1 to 9 points more of the valence edge, in one made the lowest empty state another band's, and moved the d states' centre up by up to 0.4 eV and the anion's p down by up to 0.6 in the five where those were compared, while another choice of orbitals often changes a share by 10 to 60% of itself."}, "notes": ["Our DFT code projects the states on free atoms' orbitals, made orthogonal by Löwdin's method, and our own script averages over energy, so counts and shares are approximate.", "A shell's centre is the mean energy of the middle 80% of its filled states, over all its element's atoms, and its marks are the means around their 10% and 90% points. Its count includes its share of the bonds, so a formally empty shell has one too.", "What a shell has below the lowest energy that is counted, as in the 2s bands of N, O and F, is left out, so its count can be short.", "Energies are from the valence-band top, and states are counted down to −12 eV. A shell may have gaps between its marks, so its centre is a mean and needn't be a level. Weight in a distant band can pull a mark far out, and the centre too.", "The U lowers the filled states of the shell that it acts on and raises the empty ones, so these figures depend on its size.", "The shares of the highest filled and the lowest empty state are means over any states that are degenerate with them. Those within 0.3 eV can differ, since a flatter band nearby can outweigh that state.", "The rest of the states lies in shells that aren't named, such as most elements' outer s, or in no orbital, as between the atoms. Most metals' empty p shells aren't projected on, so their neighbours' counts and shares take in part of that weight.", "The remaining notes are on the crystal's structure and ground state.", "In our tests on ten oxides and oxychlorides of divalent Cu, the gap in r²SCAN with a U missed measured ones by 0.4 eV on average, and was from 1.0 too narrow to 0.4 too wide.", "r²SCAN+U can choose the wrong magnetic order, or give one to a crystal that really has none."], "caution": "The crystal's structure or ground state is in some doubt; see the notes after the results.", "structure": {"cell": {"a": 5.599, "b": 6.041, "c": 5.28, "beta": 116.44}, "sites": [["Cu", "2a", 0, 0, 0], ["Cu", "4e", 0.4633, 0.1157, 0.7507], ["O", "4e", 0.3183, 0.1275, 0.0256], ["F", "4e", 0.2304, 0.621, 0.8777]], "relaxed_in": "r²SCAN+U (U = 3 eV on Cu)", "starting_structure": "a calculated one from the Materials Project"}, "values": {"filled_shells": {"Cu 3d": {"electrons_per_atom": 9.2, "centre_eV": -3.34, "lower_mark_eV": -5.7, "upper_mark_eV": -1.5}, "O 2p": {"electrons_per_atom": 5.2, "centre_eV": -3.08, "lower_mark_eV": -6.1, "upper_mark_eV": -0.6}, "F 2p": {"electrons_per_atom": 5.7, "centre_eV": -4.14, "lower_mark_eV": -6.0, "upper_mark_eV": -1.9}}, "shares_within_0.3_eV_of_the_valence_band_top_percent": {"O 2p": 57, "Cu 3d": 29, "F 2p": 10, "the rest": 5}, "shares_within_0.3_eV_of_the_conduction_band_bottom_percent": {"Cu 3d": 68, "O 2p": 18, "F 2p": 7, "the rest": 7}, "shares_of_the_highest_filled_state_percent": {"O 2p": 63, "Cu 3d": 27, "F 2p": 5, "the rest": 5}, "shares_of_the_lowest_empty_state_percent": {"Cu 3d": 70, "O 2p": 12, "F 2p": 10, "the rest": 8}}, "ground_state": {"method": "r²SCAN+U", "program": "our DFT code", "energy_above_hull_meV_per_atom": 33, "magnetic_order": "antiferromagnetic"}, "notes_on_the_results": {"notes": ["The remaining notes are on the crystal's structure and ground state.", "The electrons with a U may settle in several states, and this is the lowest that a search found in this cell."]}, "run_times": {"this_property": ["Our DFT code, r²SCAN+U single point with density of states (28 atoms, 60 k-points, 594-point k-mesh for the density of states, spin-polarised): 2.3 min on 16 vCPUs (AMD EPYC)."]}}